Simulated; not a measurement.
{"property": "how strain changes a hop's barrier", "host": "bcc W", "formula": "W", "defect": "Ga on a site of W paired with a vacancy of W", "symbol": "Ga_W–v_W", "method": "Plane-wave PAW DFT, in a supercell of 128 sites with 4×4×4 k-points, Methfessel–Paxton smearing of 0.2 eV and the defect's own symmetry, at 0 K and without vibrations, dispersion or spin–orbit coupling. The starts are the lowest form and the highest saddle of the lowest path for long-range travel that a search with elastic bands had found in r²SCAN, without strain and with an older build. That path keeps the vacancy within 4.5 Å of the guest. PBEsol relaxed the atoms to 0.005 eV/Å without strain, and to 0.01 at each strain of the series. The saddle, to twice those forces, came from a minimum-mode search on 2×2×2 k-points that tested its curvature and order once but not its ends, and was mostly followed by relaxations across that mode and our own Newton steps along it. r²SCAN and RPBE each moved the atoms again, without strain. Each method has its own lattice and elastic constants, and its cutoff's middle is 390 eV in PBEsol, 450 eV in r²SCAN and 390 eV in RPBE. Each relaxed cell was searched for lower electronic states of that symmetry. A strained one starts from the unstrained structure and magnetic order, so another form may come lower under strain. Dipoles come from the stress less the perfect supercell's, averaged over the defect's own symmetry.", "known_error": "This kind missed its check against measurements. The main methods missed five measured migration volumes, all small and four of them in metals, by 93% of their mean size on average, and one in its sign. PBEsol came within 15% on average of ten activation volumes of diffusion in Cu, Ag, Au and Al, but those are mostly the vacancy's formation. Five interstitials' anisotropies at rest in bcc metals came within 4% on average, though four were measured only as one range. No compound or saddle's anisotropy was checked. The k-mesh suits the barrier and the migration volume, in which its error mostly cancels, but is coarse for each state's own relaxation volume and dipole. ", "definitions": "Strain and stress are positive in tension. The conventional cell's a lies along x and its b in the plane of x and y, and tensors are listed as xx, yy, zz, yz, xz and xy. The elastic dipole is minus the formation energy's slope in the strain, with the atoms' chemical potentials fixed. The relaxation volume is that energy's slope in the pressure, where 1 Å³ is 6.24 meV/GPa. It's the crystal's change of volume at a fixed number of sites. An atom's listed neighbours are only its nearest, and may leave out bonds that are over about a tenth longer. So these volumes and the series leave out the new site that a vacancy's atom may take elsewhere, which its formation volume and enthalpy would include. The barrier is the saddle's energy over the lowest form's, which needn't lie beside it, and leaves out the defect's formation. The migration dipole is the saddle's less the mean over the lowest form's orientations, and a positive migration volume means that pressure raises the barrier. Under biaxial strain the crystal is a film on the named plane with a free face, and under uniaxial stress a bar along the named direction with free sides, both by linear elasticity. Slopes are for the printed orientation under each equivalent plane or direction. The series takes at each sign the one that lowers the energy most, as if the defect could turn, and does so for the form and the saddle separately, so it gives the easiest copy of this hop, which needn't be enough for long-range travel. The barrier's slopes hold only while a strain splits the lowest form's orientations by less than kT.", "notes": [], "host_crystal": {"space_group": "Im-3m", "a_b_c_Å": {"PBEsol": [3.154, 3.154, 3.154], "r²SCAN": [3.169, 3.169, 3.169], "RPBE": [3.197, 3.197, 3.197]}, "volume_per_atom_Å3": {"PBEsol": 15.69, "r²SCAN": 15.91, "RPBE": 16.34}, "bulk_modulus_GPa": {"PBEsol": 322, "r²SCAN": 319, "RPBE": 293}, "elastic_constants_in_PBEsol_GPa": {"C11": 549, "C12": 209, "C44": 149}}, "lowest_form": {"structure_in_PBEsol": {"point_group_within_0.04_Å": "3m", "in_words": "One Ga has 9 W at 2.69 to 2.95 Å, and lies 0.30 Å from a site of W, which in the perfect crystal has 8 neighbours at a mean 2.73 Å. A site of W, which in the perfect crystal has 8 neighbours at a mean 2.73 Å, is empty, with 1 Ga at 2.44 Å and 7 W at 2.69 to 2.70 Å from its middle.", "nearest_atoms_Å": ["Ga -0.70 -0.70 0.70", "W 2.24 -0.86 0.86", "W -2.47 0.73 -0.73", "W -0.86 2.24 0.86", "W 0.73 0.73 2.47", "W 0.73 -2.47 -0.73", "W -0.86 -0.86 -2.24", "W 2.26 -0.86 -2.26", "W 2.26 2.26 0.86", "W 2.26 2.26 -2.26", "W -0.86 2.26 -2.26", "W -2.44 -2.44 -0.70", "W 0.70 -2.44 2.44", "W -2.44 0.70 2.44"]}, "Bader_charges_and_volumes_in_PBEsol": "Ga +0.00 e and 14.3 Å³", "elastic_dipole_eV": {"PBEsol": [-13.2, -13.2, -13.2, 1.3, 1.3, -1.3], "r²SCAN": [-13.3, -13.3, -13.3, 1.4, 1.4, -1.4], "RPBE": [-11.4, -11.4, -11.4, 1.3, 1.3, -1.3]}, "relaxation_volume_Å3": {"PBEsol": -6.5, "r²SCAN": -6.7, "RPBE": -6.2}}, "saddle": {"structure_in_PBEsol": {"point_group_within_0.04_Å": "m", "in_words": "One Ga has 8 W at 2.67 to 2.79 Å, and lies on a site of W, which in the perfect crystal has 8 neighbours at a mean 2.73 Å. A site of W, which in the perfect crystal has 8 neighbours at a mean 2.73 Å, is empty, with 1 W at 1.57 Å, 6 W at 2.65 to 2.75 Å and 1 Ga at 2.72 Å from its middle. The host's other largest moves are W by 1.16 Å.", "nearest_atoms_Å": ["Ga -0.81 -0.78 0.78", "W 1.70 -0.14 0.14", "W -0.72 2.27 0.78", "W -0.72 -0.78 -2.27", "W 2.36 2.31 -2.31", "W -0.76 2.34 -2.34", "W -2.36 0.80 -0.80", "W -2.36 -2.39 -0.79", "W -2.36 0.79 2.39", "W -2.37 -2.39 2.39", "W 2.39 -0.81 -2.37", "W 2.39 2.37 0.81", "W 0.82 -2.35 2.35", "W 0.79 0.80 2.44", "W 0.79 -2.44 -0.80"]}, "Bader_charges_and_volumes_in_PBEsol": "Ga -0.06 e and 13.3 Å³", "elastic_dipole_eV": {"PBEsol": [-11.9, -13.5, -13.5, 3.1, -2.6, 2.6], "r²SCAN": [-11.5, -13.2, -13.2, 3.2, -2.6, 2.6], "RPBE": [-9.9, -11.3, -11.3, 2.9, -2.4, 2.4]}, "relaxation_volume_Å3": {"PBEsol": -6.4, "r²SCAN": -6.3, "RPBE": -5.9}}, "hop": {"largest_moves_between_its_ends": "W by (-1.5, 1.6, -1.6) Å", "barrier_eV": {"PBEsol": 2.02, "r²SCAN": 2.21, "RPBE": 2.0}, "migration_dipole_eV": {"PBEsol": [1.3, -0.3, -0.3, 3.1, -2.6, 2.6], "r²SCAN": [1.8, 0.1, 0.1, 3.2, -2.6, 2.6], "RPBE": [1.5, 0.1, 0.1, 2.9, -2.4, 2.4]}, "migration_volume_Å3": {"PBEsol": 0.1, "r²SCAN": 0.3, "RPBE": 0.3}, "slopes_of_the_barrier": {"meV_per_%_of_biaxial_strain": {"(1 1 0), (1 0 -1)": {"PBEsol": 50, "r²SCAN": 43, "RPBE": 40}, "(1 -1 0), (1 0 1)": {"PBEsol": -45, "r²SCAN": -49, "RPBE": -46}, "(0 1 -1)": {"PBEsol": -70, "r²SCAN": -76, "RPBE": -68}, "(0 1 1)": {"PBEsol": 44, "r²SCAN": 40, "RPBE": 37}}, "meV_per_%_of_strain_under_uniaxial_stress": {"[1 0 0]": {"PBEsol": -15, "r²SCAN": -17, "RPBE": -15}, "[0 1 0], [0 0 1]": {"PBEsol": 6, "r²SCAN": 4, "RPBE": 3}}}, "classical_rates_with_an_assumed_prefactor_of_1e13_per_s": {"at_400_°C": {"log10_of_hops_per_s": {"PBEsol": -2.1, "r²SCAN": -3.6, "RPBE": -1.9}, "factor_at_1_GPa_of_pressure": {"PBEsol": 0.99, "r²SCAN": 0.97, "RPBE": 0.97}, "range_of_the_methods_in_decades": 1.6}}}, "agreement_of_the_methods": "Each of the defect's volumes and slopes has 3 methods. Of the 7 that aren't close to zero, they agree on every sign, and their range is a median 10% of the largest size.", "series_in_PBEsol": {"hydrostatic_pressure": {"volume_change_%": [-1.5, 0.0, 1.5], "pressure_GPa": [5.0, 0.0, -4.67], "lowest_form": {"mean_distance_from_Ga_to_its_9_nearest_W_Å": [2.806, 2.823, 2.84], "mean_distance_from_an_empty_site_of_W_to_its_neighbours_Å": [2.646, 2.663, 2.68]}, "saddle": {"mean_distance_from_Ga_to_its_8_nearest_W_Å": [2.727, 2.743, 2.76], "mean_distance_from_an_empty_site_of_W_to_its_neighbours_Å": [2.542, 2.558, 2.574]}, "barrier_eV": [2.024, 2.022, 2.017]}, "biaxial_strain_on_(1 1 0)_unless_another_is_named": {"strain_%": [-2.0, -1.0, 0.0, 1.0, 2.0], "stress_GPa": [-12.59, -5.97, 0.0, 5.35, 10.14], "volume_change_per_unit_strain": 1.17, "lowest_form": {"plane": ["(1 -1 0)", "(1 -1 0)", null, "(1 1 0)", "(1 1 0)"], "mean_distance_from_Ga_to_its_9_nearest_W_Å": [2.804, 2.814, 2.823, 2.84, 2.855], "mean_distance_from_an_empty_site_of_W_to_its_neighbours_Å": [2.635, 2.649, 2.663, 2.675, 2.686]}, "saddle": {"plane": ["(1 1 0)", "(1 1 0)", null, "(0 1 -1)", "(0 1 -1)"], "mean_distance_from_Ga_to_its_8_nearest_W_Å": [2.716, 2.73, 2.743, 2.758, 2.773], "mean_distance_from_an_empty_site_of_W_to_its_neighbours_Å": [2.533, 2.545, 2.558, 2.569, 2.581]}, "barrier_eV": [1.936, 1.988, 2.022, 1.97, 1.916]}, "uniaxial_stress_along_[1 0 0]_unless_another_is_named": {"strain_%": [-1.0, 0.0, 1.0], "stress_GPa": [-4.45, 0.0, 4.21], "volume_change_per_unit_strain": 0.45, "lowest_form": {"mean_distance_from_Ga_to_its_9_nearest_W_Å": [2.818, 2.823, 2.828], "mean_distance_from_an_empty_site_of_W_to_its_neighbours_Å": [2.658, 2.663, 2.668]}, "saddle": {"direction": ["[0 1 0]", null, "[1 0 0]"], "mean_distance_from_Ga_to_its_8_nearest_W_Å": [2.739, 2.743, 2.75], "mean_distance_from_an_empty_site_of_W_to_its_neighbours_Å": [2.552, 2.558, 2.561]}, "barrier_eV": [2.007, 2.022, 2.001]}}, "run_times": ["PBEsol relaxation and search for lower states of the perfect supercell, in the DFT code (128 atoms): 61 s on 32 vCPUs (AMD EPYC).", "PBEsol relaxation and search for lower states, in the DFT code (127 atoms): 596 s on 32 vCPUs (Intel Xeon).", "PBEsol relaxations and searches for lower states under strain of the perfect supercell, in the DFT code, 6 runs (128 atoms): 158 to 663 s each on 32 vCPUs (AMD EPYC, Intel Xeon).", "PBEsol relaxations and searches for lower states under strain, in the DFT code, 3 runs (127 atoms): 2,065 to 3,294 s each on 32 vCPUs (AMD EPYC 9755, Intel Xeon).", "PBEsol saddle search, in the DFT code (127 atoms): 2,548 s on 32 vCPUs (Intel Xeon).", "PBEsol saddle search and search for lower states, in the DFT code (127 atoms): 1,279 s on 32 vCPUs (Intel Xeon).", "PBEsol saddle searches and searches for lower states under strain, in the DFT code, 3 runs (127 atoms): 2,846 to 4,046 s each on 32 vCPUs (AMD EPYC, AMD EPYC 9755, Intel Xeon).", "PBEsol saddle searches and searches for lower states under strain, in the DFT code, in which at least one calculation stopped for want of memory, 2 runs (127 atoms): 840 to 1,242 s each on 32 vCPUs (Intel Xeon).", "r²SCAN relaxation and search for lower states of the perfect supercell, in the DFT code (128 atoms): 78 s on 32 vCPUs (AMD EPYC).", "r²SCAN relaxation and search for lower states, in the DFT code (127 atoms): 881 s on 32 vCPUs (AMD EPYC).", "r²SCAN saddle search and search for lower states, in the DFT code (127 atoms): 2,130 s on 32 vCPUs (Intel Xeon).", "RPBE relaxation and search for lower states of the perfect supercell, in the DFT code (128 atoms): 65 s on 32 vCPUs (AMD EPYC).", "RPBE relaxation and search for lower states, in the DFT code (127 atoms): 679 s on 32 vCPUs (AMD EPYC 9755).", "RPBE saddle search and search for lower states, in the DFT code (127 atoms): 1,402 s on 32 vCPUs (Intel Xeon)."]}